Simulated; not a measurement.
{"formula": "Mg14FeGa", "space_group": "Amm2", "property": "Bader charges", "method": {"name": "r²SCAN, with Bader's analysis of the density", "program": "our DFT code", "known_error": "In our tests on over 100 crystals, our DFT code's and VASP's mean charges of an element differed by 0.01 e in the median, and by about 0.3 e at most, in perchlorates, where our DFT code's match a calculation with all the electrons."}, "notes": ["A Bader charge is not an oxidation state: in a salt it's usually smaller, and in an alloy it also counts how the atoms share the space.", "Our own script averages the atoms' charges, and gives any maximum of the density on a bond between two like atoms of a non-metal or metalloid to those atoms.", "Electrons between the atoms, as in an electride, count as an atom's unless the density has a maximum there.", "The remaining notes are on the crystal's structure and ground state.", "r²SCAN puts the magnetic metals Cr, Fe and Co too low in energy beside many of their compounds, so one that has been made can seem unstable, most of all where that element is among its competing phases.", "r²SCAN can give a metal moments that are too large, or that the real one lacks, and can choose the wrong order."], "caution": "Some of these results are doubtful; see the notes after them.", "structure": {"cell": {"a": 10.008, "b": 6.309, "c": 10.693}, "sites": [["Mg", "2a", 0, 0, 0], ["Mg", "2a", 0, 0, 0.5007], ["Mg", "4c", 0.2514, 0, 0.6721], ["Mg", "4c", 0.2533, 0, 0.1684], ["Mg", "4d", 0, 0.2491, 0.2535], ["Mg", "4e", 0.5, 0.251, 0.7422], ["Mg", "8f", 0.2685, 0.2476, 0.9254], ["Fe", "2b", 0.5, 0, 0.9939], ["Ga", "2b", 0.5, 0, 0.5009]], "relaxed_in": "r²SCAN", "starting_structure": "a calculated one from the Alexandria database"}, "values": {"mean_charges_e": {"Mg": null, "Fe": -3.44, "Ga": -2.75}, "mean_basin_volumes_Å3": {"Mg": 13.9, "Fe": 49.6, "Ga": 44.0}, "electrons_outside_the_atoms_per_formula_unit": null}, "ground_state": {"method": "r²SCAN", "program": "our DFT code", "energy_above_hull_meV_per_atom": 88, "magnetic_order": "antiferromagnetic"}, "notes_on_the_results": {"notes": ["The density has maxima away from the nuclei, whose 5.09 electrons per formula unit belong to no atom.", "Some are so faint that a small change of the density could remove them. Mg has +0.81 e with them and about +0.44 without, so its charge is not settled.", "The basins leave out 15% of the cell, where the density is under 0.001 electrons per bohr³ or belongs to no atom."]}, "run_times": {"this_property": ["Our DFT code, r²SCAN single point with Bader charges (32 atoms, 384 k-points, spin-polarised): 8.0 min on 16 vCPUs (Intel Xeon)."]}}